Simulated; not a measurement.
{"formula": "Sr2Au3In5", "space_group": "Cmc2_1", "property": "electric field gradients and quadrupole couplings", "method": {"name": "r²SCAN", "program": "dft", "known_error": "These runs use's own PAW data, which differ from the ground state's."}, "notes": ["The gradients are for atoms at rest. Vzz is the tensor's principal value of largest size. A coupling is the size of eQVzz/h, for the isotope's tabulated quadrupole moment Q (Stone, IAEA, INDC(NDS)-0833, 2021). A site's number counts its element's sites in the structure's order.", "Spin–orbit coupling is left out, which can move the gradients at and beside Au and In. In our tests it moved some heavy elements' by next to nothing, and Bi's in Bi₂Se₃ by over half."], "caution": "Some of these results are doubtful; see the notes after them.", "values": {"sites": {"Sr1": {"Vzz_1e21_V_per_m2": 2.09, "asymmetry": 0.12, "isotope": "87Sr", "quadrupole_coupling_size_MHz": 15.4, "highest_NQR_line_MHz": 2.57}, "Sr2": {"Vzz_1e21_V_per_m2": 3.99, "asymmetry": 0.43, "isotope": "87Sr", "quadrupole_coupling_size_MHz": 29.4, "highest_NQR_line_MHz": 4.83}, "Au1": {"Vzz_1e21_V_per_m2": 22.2, "asymmetry": 0.19, "Vzz_axis": "at 87° to its shortest bond (to In)", "isotope": "197Au", "quadrupole_coupling_size_MHz": 294, "highest_NQR_line_MHz": 148}, "Au2": {"Vzz_1e21_V_per_m2": -4.69, "asymmetry": 0.25, "Vzz_axis": "along a", "isotope": "197Au", "quadrupole_coupling_size_MHz": 62.1, "highest_NQR_line_MHz": 31.4}, "Au3": {"Vzz_1e21_V_per_m2": 11.3, "asymmetry": 0.19, "Vzz_axis": "towards a neighbouring In", "isotope": "197Au", "quadrupole_coupling_size_MHz": 149, "highest_NQR_line_MHz": 75.1}, "In1": {"Vzz_1e21_V_per_m2": 13.0, "asymmetry": 0.6, "isotope": "115In", "quadrupole_coupling_size_MHz": 243, "highest_NQR_line_MHz": 39.3}, "In2": {"Vzz_1e21_V_per_m2": -5.38, "asymmetry": 0.67, "isotope": "115In", "quadrupole_coupling_size_MHz": 100, "highest_NQR_line_MHz": 16.1}, "In3": {"Vzz_1e21_V_per_m2": -7.52, "asymmetry": 0.1, "isotope": "115In", "quadrupole_coupling_size_MHz": 140, "highest_NQR_line_MHz": 23.4}, "In4": {"Vzz_1e21_V_per_m2": -9.39, "asymmetry": 0.85, "isotope": "115In", "quadrupole_coupling_size_MHz": 175, "highest_NQR_line_MHz": 27.4}, "In5": {"Vzz_1e21_V_per_m2": 7.29, "asymmetry": 0.03, "isotope": "115In", "quadrupole_coupling_size_MHz": 136, "highest_NQR_line_MHz": 22.7}}}, "structure": {"cell": {"a": 4.738, "b": 27.347, "c": 7.56}, "sites": [["Sr", "4a", 0, 0.019, 0], ["Sr", "4a", 0, 0.3247, 0.0479], ["Au", "4a", 0, 0.1087, 0.7396], ["Au", "4a", 0, 0.2737, 0.5563], ["Au", "4a", 0, 0.4516, 0.791], ["In", "4a", 0, 0.1007, 0.3521], ["In", "4a", 0, 0.2079, 0.2548], ["In", "4a", 0, 0.2063, 0.8525], ["In", "4a", 0, 0.377, 0.5124], ["In", "4a", 0, 0.4467, 0.1759]], "relaxed_in": "r²SCAN", "starting_structure": "a calculated one from the Alexandria database"}, "ground_state": {"method": "r²SCAN", "program": "dft", "energy_above_hull_meV_per_atom": 13, "magnetic_order": "none"}, "notes_on_the_results": {"notes": ["By Löwdin's projections in the DFT code, Au1's d orbitals hold 9.63 electrons, and dxy + dx²−y² − (dxz + dyz)/2 − dz² is −0.02, with z along the axis of Vzz; Au2's d orbitals hold 9.60 electrons, and dxy + dx²−y² − (dxz + dyz)/2 − dz² is +0.03, with z along the axis of Vzz; Au3's d orbitals hold 9.62 electrons, and dxy + dx²−y² − (dxz + dyz)/2 − dz² is 0.00, with z along the axis of Vzz. These counts move charge from anions to cations, so they compare only between sites with like neighbours, and to about 0.03 electron. A positive imbalance makes Vzz more positive, but uneven p orbitals, which aren't counted, often outweigh it.", "The gradient at Au1, Au2 and Au3 is less sure than the known error says. Those of linear gold(I) were 11 to 38% too small, and those of square-planar gold(III) up to 1.9 mm/s off, most of all where the measured one is near zero.", "At Sr1, Sr2, In1, In2, In3, In4 and In5, a coarser mesh of k-points may change the gradient by up to a quarter, or by 0.04 × 10²¹ V/m² where it is small.", "Where the asymmetry is near 1, Vzz's sign and axis say little."]}, "run_times": {"this_property": ["r²SCAN single point with electric field gradients (20 atoms, 450 k-points): 4.1 min on 16 vCPUs (Intel Xeon).", "r²SCAN single point with electric field gradients on a coarser k-mesh as a check (20 atoms, 288 k-points): 5.6 min on 4 vCPUs (Intel Xeon).", "r²SCAN single point (20 atoms, 288 k-points): 43 s on 16 vCPUs (AMD EPYC).", "Together these used 1.7 vCPU-hours."]}}